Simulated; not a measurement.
{"formula": "Cs2RbRuF6", "space_group": "Fm-3m", "property": "Mössbauer parameters", "of": {"nucleus": "99Ru"}, "method": {"name": "r²SCAN", "program": "dft", "known_error": "In our tests its isomer shifts missed 11 measured ones by 0.06 mm/s on average, of a range of 1.9."}, "notes": ["The parameters are for atoms at rest. Velocities are for the γ ray of 89.4 keV. The coupling is eQVzz, for the excited level's tabulated quadrupole moment Q of +231 mb (Stone, IAEA, INDC(NDS)-0833, 2021).", "The hyperfine field rests on the calculated magnetic order, leaves out its orbital and dipolar parts, which can be as large, and isn't given as a value. In our tests on two oxides, with parallel spins, it was 0.9 and 2.9 times the measured one.", "The isomer shift is against Ru metal, from the density at the nucleus by a straight line that is fitted to the measured shifts of 11 sites. Four of those are complex ions, which we calculated in salts of our own choice. We haven't compared this nucleus's calculated couplings with measured ones.", "The gradients are those of the magnetic state, whose order, uneven filling of the orbitals or slight distortion can give a site a gradient or an asymmetry that the structure's symmetry forbids.", "The gradient at Ru depends on how its open d shell is filled, which spin–orbit coupling, left out here, can change. In our tests on four salts of Fe with nearly degenerate d orbitals, the splittings were mostly 1.6 to 3 times too large.", "The remaining notes are on the crystal's structure and ground state.", "r²SCAN can choose the wrong magnetic order, or give one to a crystal that really has none."], "caution": "The crystal's structure or ground state is in some doubt; see the notes after the results.", "values": {"sites": {"Ru": {"isomer_shift_mm_per_s": -0.75, "quadrupole_coupling_mm_per_s": -1.87, "Vzz_1e21_V_per_m2": -24.1, "asymmetry": 0, "Vzz_axis": "along ⟨100⟩ (towards a neighbouring F)", "contact_hyperfine_field_T": null}}}, "structure": {"cell": {"a": 9.291}, "sites": [["Cs", "8c", 0.25, 0.25, 0.25], ["Rb", "4a", 0, 0, 0], ["Ru", "4b", 0.5, 0.5, 0.5], ["F", "24e", 0.2843, 0, 0]], "relaxed_in": "r²SCAN", "starting_structure": "a calculated one from the Materials Project"}, "ground_state": {"method": "r²SCAN", "program": "dft", "energy_above_hull_meV_per_atom": 0, "magnetic_order": "ferromagnetic", "kind_of_order_is_decided_in_this_method": false}, "notes_on_the_results": {"notes": ["At Ru the calculation gives a contact hyperfine field of −23.7 T, counted as positive along the crystal's net spin moment.", "By Löwdin's projections, Ru's d orbitals hold 6.25 electrons, and dxy + dx²−y² − (dxz + dyz)/2 − dz² is −0.79, with z along the axis of Vzz. These counts move charge from anions to cations, so they compare only between sites with like neighbours, and to about 0.03 electron. A positive imbalance makes Vzz more positive, but uneven p orbitals, which aren't counted, often outweigh it.", "The structure's symmetry would allow no gradient at Ru, but the calculated crystal lies slightly off that symmetry, by too little to be shown.", "The remaining notes are on the crystal's structure and ground state.", "The magnetic order is undecided, since the lowest states are too close to rank with confidence.", "A distortion to a lower symmetry strains the crystal by up to 0.9% and shifts atoms by up to 0.02 Å, which is averaged out in the structure that is given.", "Without a U, the gap in r²SCAN of a compound with moments on an open d shell can be several times too narrow.", "The ground state leaves out spin–orbit coupling, which is strong on Ru, and can change or remove the moments, and with them the order and any gap."]}, "run_times": {"this_property": ["r²SCAN single point with electric field gradients (10 atoms, 200 k-points, spin-polarised): 28 s on 4 vCPUs (Intel Xeon).", "r²SCAN single point (10 atoms, 200 k-points, spin-polarised): 34 s on 4 vCPUs (Intel Xeon).", "Together these used 4.1 vCPU-minutes."]}}